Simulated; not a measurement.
{"step": "Ni(PF3)* → Ni* + PF3*", "face": "δ-Ni₂Si(100)", "about": "Part of a network of reactions for the thermal atomic layer deposition of Ni2Si on itself. The slab was cut from the crystal at rev-vdW-DF2's lattice (a = 5.016, b = 3.715, c = 7.040 Å), and is 6.9 Å thick, with its lowest 44% of atoms held and Ni outermost. In rev-vdW-DF2 it had the lowest surface energy, by only 1 to 3%, of 57 endings of 9 low-index faces that aren't polar, each in its smallest cell, at chemical potentials midway between those of the film's equilibria with its two neighbouring solids. In rev-vdW-DF2's tests of this slab with Cl, CO and an adatom, a finer k-mesh than the energies' moved an energy of adsorption by up to 0.007 eV (0.5%), a wider cell (where the site was the same) by 0.009 eV (0.7%), and more held layers by 0.07 eV (5.0%), where the percentages are of those energies' mean size. The film is taken to be this form of the crystal, though it may grow in another, or be amorphous.", "method": "Plane-wave PAW DFT in our DFT code. rev-vdW-DF2 made the structures and vibrations, from starts that learned potentials proposed, and r²SCAN+rVV10, optB88-vdW and RPBE are single points on those structures. optB88-vdW is close kin to rev-vdW-DF2, so their agreement shows little, and RPBE has no dispersion, so it binds large fragments too weakly. A star marks what is adsorbed. Each fragment is alone in its cell on a clean face, where a film that grows is crowded and rough. Energies are electronic, with no zero-point energy unless they say so. The slab is Ni48Si24, with its lowest 32 atoms held, in a cell of 1.05 nm² by 22.5 Å, with a dipole correction. Its k-mesh is 2×2 shifted for structures and 3×3 for energies, which are extrapolated from a Gaussian smearing of 0.2 eV. Each energy had a search for lower electronic states. rev-vdW-DF2's also tested for a magnet, and the other methods have spin only where it found one. Wavenumbers are with the slab held still, so by the reduced mass the stretch of a bond to one of its atoms is too low, by up to about half where that atom is much the lighter. Reactants and products are each at their lowest found, and apart, from runs that aren't among those timed here. Atoms count as bonded within 1.22 times the sum of their covalent radii plus 0.1 Å, and hollows of different stacking aren't told apart.", "search": "The learned potential PET-MAD began 18 scans and 40 guesses with the bonds half made, and refined the lowest, which it also tried at 24 other places. Another learned potential climbed from 32 copies of the lowest tops. DFT tried 2 of the lowest paths, and a lower one may exist. Moves between sites and conformers are taken to be faster than the step. One calculator jumped between all these structures, which is the likely cause of any warning on its trajectory's energy.", "known_errors": ["Against 15 barriers of small molecules on Ru, Rh, Ir and NiAl, derived from measurements (three are those of functionals that match molecular beams, one of them RPBE), the mean absolute error was 0.41 eV (46% of the mean size) in rev-vdW-DF2, 0.50 (55%) in r²SCAN+rVV10, 0.35 (39%) in optB88-vdW and 0.16 (18%) in RPBE. On average rev-vdW-DF2 put the 7 from the gas 0.56 eV (77%) too low, the 5 splittings on the surface 0.29 eV (31%) too low and the 3 recombinations 0.28 eV (22%) too high. In rev-vdW-DF2, 29 differences between them of over 0.2 eV (0.87 on average) were 58% off, and 86% had the right sign. So rev-vdW-DF2 missed our pass mark (0.2 eV and 25%, with differences under 50% off and 85% right in sign). RPBE met it. Trends between faces are barely tested. No measured case had a halogen, a precursor or a large ligand, or was on Mo or a silicide.", "In all 26 whole reactions that were checked against tabulated enthalpies (of metal halides, carbonyls and RuO₄), all four methods put the way from the gaseous precursor to the film too far uphill, by a mean 1.6 to 1.9 eV a molecule (47% to 57% of the mean size). Their spread doesn't show this error, and how it's shared among the steps is unknown.", "A random 162 steps were searched again on PET-MAD alone, about three times as hard and from another seed. In rev-vdW-DF2 its top was over 0.1 eV lower (about 14% of a typical barrier) in 24, and that much higher in 11. Only 10 of the lower ones were converged saddles that lead to the products, and those were at most 0.5 eV lower.", "As a test of the program alone, VASP made r²SCAN+rVV10 single points on the same structures for 1099 steps of smaller fragments without spin. Its barriers differed from our DFT code's by a mean 0.004 eV (0.6% of their mean size), and by at most 0.03."], "outcome": "The top is a saddle that was converged on DFT's forces, with a negative curvature along its mode. DFT relaxations from its two sides gave the structures before and after it. Those could stop at 0.05 eV/Å, so either may be a shelf and no true minimum. The Ni–P distance is already 3.00 Å in the minimum before this saddle, which is past what counts as a bond. DFT also followed that first stretch, and its top lies 0.09 eV lower in rev-vdW-DF2.", "top_above_the_reactants_eV": {"rev-vdW-DF2": 0.66, "r²SCAN+rVV10": 0.66, "optB88-vdW": 0.73, "RPBE": 0.79, "range": "0.13 eV, 18% of their mean size (0.07 eV without RPBE)"}, "reaction_energy_eV": {"rev-vdW-DF2": 0.0, "r²SCAN+rVV10": 0.0, "optB88-vdW": 0.0, "RPBE": 0.0, "range": "0.00 eV, of values near zero (0.00 eV without RPBE)", "signs": "too near zero to tell"}, "rates": {"about": "By transition-state theory, at kT/h over the highest in free energy of the top and the two sides, with no tunnelling, diffusion or count of equivalent paths. Where two fragments meet, a constant is per site, and is to be multiplied by both coverages. The adsorbate's atoms vibrate harmonically on a rigid slab, with imaginary modes and those under 50 cm⁻¹ raised to that, which understates the entropy of what is loosely bound.", "°C": [200, 300, 400], "forward": {"rev-vdW-DF2_zero_point_change_to_the_top_eV": -0.03, "rev-vdW-DF2_prefactor_over_the_top_at_300_°C_per_s": "3.2e+12", "log10_rate_constant_per_s": {"rev-vdW-DF2": [5.7, 6.9, 7.8], "r²SCAN+rVV10": [5.7, 7.0, 7.8], "optB88-vdW": [5.0, 6.3, 7.3], "RPBE": [4.4, 5.8, 6.9], "range": [1.3, 1.2, 0.9], "range_without_RPBE": [0.7, 0.7, 0.5]}}, "backward": {"rev-vdW-DF2_zero_point_change_to_the_top_eV": -0.03, "rev-vdW-DF2_prefactor_over_the_top_at_300_°C_per_s": "3.4e+12", "log10_rate_constant_per_s": {"rev-vdW-DF2": [5.7, 6.9, 7.8], "r²SCAN+rVV10": [5.8, 7.0, 7.8], "optB88-vdW": [5.0, 6.3, 7.3], "RPBE": [4.4, 5.9, 6.9], "range": [1.4, 1.1, 0.9], "range_without_RPBE": [0.8, 0.7, 0.5]}}}, "in_rev-vdW-DF2": {"apart": {"Ni(PF3)*": "Ni to 4 Ni and 3 Si", "Ni*": "Ni to 4 Ni and 3 Si", "PF3*": "P to 1 Ni"}, "along_the_path": {"before": {"eV_against_the_top_on_the_structures_mesh": -0.17, "parting_Ni1–P3_Å": 3.0, "bonded": "Ni to 4 Ni and 2 Si; P to 1 Ni"}, "top": {"eV_against_the_top_on_the_structures_mesh": 0.0, "parting_Ni1–P3_Å": 3.19, "bonded": "Ni to 4 Ni and 2 Si; P to 2 Ni"}, "after": {"eV_against_the_top_on_the_structures_mesh": -0.6, "parting_Ni1–P3_Å": 4.75, "bonded": "Ni to 4 Ni and 3 Si; P to 1 Ni"}}, "at_the_top": {"bonds_to_the_slab_Å": {"Ni1–Si(s)": [2.25, 2.3], "Ni1–Ni(s)": [2.4, 2.52, 2.58, 2.59], "P3–Ni(s)": [2.16, 2.38]}, "own_bonds_Å": {"F2–P3": 1.58, "P3–F4": 1.61, "P3–F5": 1.62}, "bader_charge_e": -0.18, "bader_charges_e": {"Ni1": -0.03, "F2": -0.79, "P3": 2.23, "F4": -0.79, "F5": -0.8}, "work_function_eV": {"clean": 4.95, "with_it": 5.18}, "d_band_centre_of_the_bonded_atoms_when_clean_eV": -1.64, "largest_move_of_a_slab_atom_Å": 0.4, "wavenumbers_cm-1": "48i 22 42 89 119 174 179 187 199 310 352 471 688 746 812", "structure_Å": "Ni1 0.00 0.00 0.39; F2 -3.49 0.82 2.55; P3 -2.87 -0.39 1.74; F4 -3.42 -1.54 2.72; F5 -1.41 -0.41 2.46; Ni(s) -0.48 -0.30 -1.94; Ni(s) 1.32 1.46 -1.27; Si(s) -0.88 1.91 -0.54; Si(s) 1.93 -0.71 -0.53; Ni(s) -2.42 0.19 -0.28; Ni(s) 0.29 -2.33 -0.69; Ni(s) -4.10 -1.55 0.08"}}, "run_times": ["a search for a fragment's poses with the learned potential PET-MAD (77 atoms): 600 s on 16 vCPUs (AMD EPYC).", "a search for a step's saddles with the learned potential PET-MAD (77 atoms): 1,424 s on 16 vCPUs (AMD EPYC).", "rev-vdW-DF2 search for a saddle and its ends in our DFT code, with the learned potential PET-MAD choosing the steps, 3 runs (77 atoms): 448 to 1,946 s each on 16 vCPUs (AMD EPYC, Intel Xeon).", "rev-vdW-DF2 relaxation of a slab in our DFT code (72 atoms): 23 s on 16 vCPUs (AMD EPYC).", "rev-vdW-DF2 single point on a slab in our DFT code, with a search for lower electronic states, 3 runs (72 to 77 atoms): 21 to 355 s each on 16 vCPUs (AMD EPYC).", "r²SCAN+rVV10 single point on a slab in our DFT code, with a search for lower electronic states, 2 runs (72 to 77 atoms): 89 to 186 s each on 16 vCPUs (AMD EPYC, Intel Xeon).", "optB88-vdW single point on a slab in our DFT code, with a search for lower electronic states, 2 runs (72 to 77 atoms): 32 to 79 s each on 16 vCPUs (AMD EPYC, Intel Xeon).", "RPBE single point on a slab in our DFT code, with a search for lower electronic states, 2 runs (72 to 77 atoms): 26 to 82 s each on 16 vCPUs (AMD EPYC, Intel Xeon).", "searches for saddles and their ends with a learned potential, and not DFT (77 atoms): 40 s on one shared H100.", "rev-vdW-DF2 force constants of an adsorbate by finite differences in our DFT code (77 atoms): 554 s on 16 vCPUs (Intel Xeon)."]}